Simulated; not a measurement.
{"formula": "Y3Pt2Ag", "space_group": "Cmmm", "property": "relaxed structure and formation energy", "method": {"name": "r²SCAN", "program": "our DFT code", "known_error": "On alloys and other crystals with few anions or none in our tests, it missed measured formation enthalpies by 0.05 eV per atom and volumes by 1.5% on average. Its competing phases and elements may have used any of our builds. Put on one zero, their energies agreed within 0.13 meV per atom in nine of ten, but about one magnetic run in fifty ended in another state."}, "notes": ["A learned potential took the relaxation's first steps, and DFT finished it. No distortion of lower symmetry was looked for, except any that an order of spins or orbitals brings, so the crystal may be unstable against one.", "The values with spin–orbit coupling rest on a further run, with no atom moved. All the others leave it out. In our tests on six compounds, our DFT code and VASP differed by 0.01 eV per atom on average in the coupling's effect on the formation energy.", "The hull is built from a list of measured and predicted phases of these elements, in the same method. Most of those were relaxed by a learned potential and then loosely by DFT, which in a few left the potential's cell as it was.", "In our tests the cohesive energies of 22 transition metals missed by 0.4 eV per atom on average, and a compound carries its elements' errors in proportion.", "The states at the Fermi level are averaged over about 0.1 eV.", "A label such as Y1 counts that element's sites, in the structure's order.", "The formation energy is relative to hcp Y (ferromagnetic in r²SCAN, unlike the real metal; the moments lower that metal by about 40 meV per Y atom), fcc Pt and fcc Ag.", "Our list of phases has no other structure of this formula, so none was compared."], "values": {"formation_energy_eV_per_atom": -0.972, "energy_above_hull_meV_per_atom": 48, "cohesive_energy_eV_per_atom": 5.4, "band_gap_eV": 0.0, "states_at_fermi_level_per_eV_per_atom": 0.6, "unenhanced_sommerfeld_coefficient_mJ_per_K2_per_mol_of_atoms": 1.42, "density_g_per_cm3": 9.68, "volume_Å3_per_atom": 21.87, "magnetic_order": "none", "formation_energy_with_spin_orbit_eV_per_atom": -0.951, "band_gap_with_spin_orbit_eV": 0.0, "states_at_fermi_level_with_spin_orbit_per_eV_per_atom": 0.59, "dimensions_of_bonding": 3, "is_polar": false, "nearest_neighbours_Å": {"Y–Pt": 2.99, "Y–Ag": 3.06}, "neighbours": {"Y1": "4 Pt at 2.99 Å, 4 Ag at 3.06 Å and 6 Y (2 at 3.53 and 4 at 3.59 Å)", "Y2": "6 Pt (2 at 3.02 and 4 at 3.06 Å), 2 Ag at 3.12 Å and 6 Y (2 at 3.38, 2 at 3.53 and 2 at 3.59 Å)", "Pt": "8 Y (2 at 2.99, 2 at 3.02 and 4 at 3.06 Å), 2 Ag at 3.47 Å and 4 Pt (2 at 3.53 and 2 at 3.62 Å)", "Ag": "8 Y (4 at 3.06 and 4 at 3.12 Å), 4 Pt at 3.47 Å and 2 Ag at 3.53 Å"}, "lowest_mixture_of_other_formulas": [{"formula": "Y4Pt3Ag", "space_group": "Pm", "share_of_atoms": 0.667, "formation_energy_eV_per_atom": -1.104, "structure_is_by_analogy": true}, {"formula": "Y2PtAg", "space_group": "P2_1/m", "share_of_atoms": 0.333, "formation_energy_eV_per_atom": -0.851, "structure_is_by_analogy": true}], "energy_above_that_mixture_meV_per_atom": 48}, "structure": {"cell": {"a": 4.991, "b": 14.878, "c": 3.534}, "sites": [["Y", "2a", 0, 0, 0], ["Y", "4i", 0, 0.3268, 0], ["Pt", "4j", 0, 0.162, 0.5], ["Ag", "2c", 0.5, 0, 0.5]], "relaxed_in": "r²SCAN", "before_relaxation": {"source": "a calculated one from the Alexandria database", "space_group": "Cmmm", "cell": {"a": 5.015, "b": 14.913, "c": 3.567}, "sites": [["Y", "2a", 0, 0, 0], ["Y", "4i", 0, 0.327, 0], ["Pt", "4j", 0, 0.1622, 0.5], ["Ag", "2c", 0.5, 0, 0.5]]}}, "notes_on_the_results": {"notes": ["No lower state came from starting with parallel spins."]}, "run_times": {"relaxation_and_ground_state": ["The learned potential PET-MAD, first guess at the structure, which DFT may not use (6 atoms): 16 s on 4 vCPUs (AMD EPYC).", "Our DFT code, r²SCAN single point, 5 runs (6 atoms): from 5 s (240 k-points, light settings) to 12 s (240 k-points, spin-polarised, light settings) on 4 vCPUs (AMD EPYC), summing to 50 s.", "Our DFT code, r²SCAN relaxation (6 atoms, 288 k-points, 4 steps): 15 s on 4 vCPUs (AMD EPYC).", "Our DFT code, r²SCAN relaxation (6 atoms, 640 k-points, 4 steps): 13 s on 16 vCPUs (AMD EPYC).", "Our DFT code, r²SCAN single point with band energies (6 atoms, 336 k-points, bands at 310 k-points): 9 s on 16 vCPUs (AMD EPYC).", "Our DFT code, r²SCAN single point with density of states (6 atoms, 140 k-points, 1,120-point k-mesh for the density of states): 16 s on 4 vCPUs (AMD EPYC).", "Our DFT code, r²SCAN+SOC single point with density of states (6 atoms, 140 k-points, 1,120-point k-mesh for the density of states): 17 s on 16 vCPUs (AMD EPYC).", "Together these used 17 vCPU-minutes."]}}